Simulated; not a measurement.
{"formula": "NaYGeCl6", "space_group": "P-31c", "property": "Bader charges", "method": {"name": "r²SCAN+rVV10, with Bader's analysis of the density", "program": "our DFT code", "known_error": "In our tests on over 100 crystals, our DFT code's and VASP's mean charges of an element differed by 0.01 e in the median, and by about 0.3 e at most, in perchlorates, where our DFT code's match a calculation with all the electrons."}, "notes": ["A Bader charge is not an oxidation state: in a salt it's usually smaller, and in an alloy it also counts how the atoms share the space.", "Our own script averages the atoms' charges, and gives any maximum of the density on a bond between two like atoms of a non-metal or metalloid to those atoms.", "The remaining notes are on the crystal's structure and ground state.", "The gap of a halide in r²SCAN+rVV10 is typically 25 to 35% too narrow, by our tests."], "values": {"mean_charges_e": {"Na": 0.89, "Y": 2.18, "Ge": 1.2, "Cl": -0.71}, "mean_basin_volumes_Å3": {"Na": 9.5, "Y": 13.9, "Ge": 16.1, "Cl": 32.8}}, "structure": {"cell": {"a": 6.764, "c": 11.989}, "sites": [["Na", "2b", 0, 0, 0], ["Y", "2c", "1/3", "2/3", 0.25], ["Ge", "2d", "2/3", "1/3", 0.25], ["Cl", "12i", 0.0025, 0.3502, 0.1274]], "relaxed_in": "r²SCAN+rVV10", "starting_structure": "a calculated one from the Alexandria database"}, "ground_state": {"method": "r²SCAN+rVV10", "program": "our DFT code", "energy_above_hull_meV_per_atom": 25, "magnetic_order": "none"}, "run_times": {"this_property": ["Our DFT code, r²SCAN+rVV10 single point with Bader charges (18 atoms, 96 k-points): 14 s on 16 vCPUs (Intel Xeon)."]}}